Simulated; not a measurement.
{"material": "amorphous Pd₈₁Si₁₄Cu₅", "nominal_atomic_percent": {"Cu": 5.0, "Pd": 81.0, "Si": 14.0}, "how_its_cells_were_made": "The learned potential PET-MAD-S 1.6 cooled 6 melts of about 100 atoms (starting temperature 1800 to 1900 K) at 20 to 21 K/ps, with its pressure corrected to DFT's, to 45% of their starting temperature, and then to 300 K in a few ps. VASP, in r²SCAN at one k-point, without spin, then relaxed each glass's atoms and volume at 0 K. So fast a quench leaves more disorder than a real glass has, and the composition may really crystallise or unmix.", "cell": "Number 3 of 6. One cell's values scatter about the glass's.", "atoms_in_the_cell": {"Cu": 4, "Pd": 80, "Si": 14}, "structure": {"method": "A learned potential's quench, relaxed in r²SCAN by VASP.", "cubic_cell_side_angstrom": 11.327, "positions_angstrom": {"Cu": [[3.97, 3.37, 6.77], [2.24, 10.82, 4.57], [0.56, 1.58, 4.75], [4.84, 1.49, 5.17]], "Pd": [[10.35, 5.19, 11.16], [1.75, 3.85, 5.22], [9.34, 10.81, 1.02], [4.25, 11.06, 2.92], [2.08, 9.69, 6.85], [5.84, 5.95, 10.62], [1.67, 6.35, 6.56], [3.31, 4.01, 2.02], [9.47, 7.65, 1.21], [7.81, 3.79, 11.01], [1.52, 9.94, 9.57], [6.5, 10.3, 1.38], [1.32, 5.68, 1.11], [7.95, 2.89, 3.12], [7.88, 2.46, 8.02], [2.83, 1.89, 3.75], [6.55, 7.61, 8.64], [3.55, 8.6, 3.95], [6.16, 9.21, 3.82], [0.38, 0.74, 11.24], [10.64, 9.31, 3.02], [5.21, 8.75, 10.87], [5.08, 0.24, 10.81], [10.13, 10.09, 9.77], [4.01, 6.7, 1.63], [5.38, 6.61, 4.08], [8.66, 5.02, 5.64], [5.99, 5.4, 6.6], [10.1, 7.53, 5.66], [6.85, 2.93, 5.64], [1.16, 5.83, 9.47], [1.11, 8.29, 4.72], [2.88, 10.26, 0.53], [7.11, 10.83, 9.05], [8.76, 5.12, 2.01], [4.23, 7.85, 6.67], [3.01, 1.53, 0.99], [2.44, 6.05, 3.78], [6.0, 4.73, 1.86], [0.37, 1.19, 8.52], [9.91, 0.84, 3.32], [4.17, 9.92, 8.69], [1.26, 3.27, 10.68], [6.99, 7.88, 5.96], [3.38, 4.98, 10.89], [9.39, 7.21, 9.56], [1.12, 0.07, 2.44], [8.01, 5.07, 8.66], [1.55, 3.59, 7.89], [9.87, 2.62, 1.06], [5.03, 1.22, 7.97], [5.62, 3.8, 8.78], [2.86, 7.65, 10.68], [2.8, 1.07, 9.6], [4.51, 10.46, 5.81], [3.72, 5.72, 8.3], [0.93, 2.86, 2.06], [8.28, 7.13, 3.72], [4.64, 4.0, 4.36], [8.65, 9.9, 4.84], [5.3, 2.13, 2.54], [7.05, 0.45, 3.65], [5.07, 2.94, 11.26], [11.16, 10.59, 5.42], [10.58, 5.44, 7.57], [2.49, 1.2, 6.6], [6.67, 7.45, 1.54], [9.05, 1.2, 10.16], [11.05, 6.4, 3.17], [10.43, 2.9, 6.45], [9.44, 0.48, 7.24], [0.24, 7.89, 10.98], [8.77, 9.19, 7.6], [0.09, 8.08, 8.05], [10.26, 3.36, 9.23], [7.87, 8.98, 10.79], [7.31, 1.44, 0.88], [1.65, 8.29, 2.0], [6.95, 0.21, 6.32], [10.45, 3.64, 3.79]], "Si": [[8.05, 6.18, 11.24], [6.65, 1.75, 9.89], [6.07, 9.56, 7.34], [0.28, 9.9, 0.77], [8.57, 6.83, 7.33], [7.0, 4.9, 3.97], [4.45, 8.97, 1.79], [11.2, 5.33, 5.24], [11.28, 10.39, 7.72], [3.76, 5.66, 5.74], [8.26, 9.3, 2.57], [2.52, 7.9, 8.44], [8.8, 1.61, 5.18], [3.36, 3.27, 9.33]]}}, "density": {"method": "The volume that VASP's r²SCAN gave after the learned potential's quench.", "known_error": "Against 31 measured amorphous metals it was 3% high on average, and its root-mean-square error in a change was 9%.", "g_per_cm3": 10.5}, "resistivity": {"method": "Calculated by the Kubo–Greenwood formula, in r²SCAN without spin, by our plane-wave PAW DFT code, at 500 eV on a shifted 3×3×3 mesh. The formula's delta function is broadened to a half-width of 0.1 eV at 1/e of its height. The conductivity is averaged over the axes. The structure is VASP's relaxed one, with no thermal motion, so the temperature enters only by the Fermi function. Spin–orbit coupling, localisation beyond the cell, and a real sample's impurities, voids and surfaces are left out.", "known_error": "It narrowly missed our bar on 93 measured amorphous metals with under 40% of Mn, Fe and Co. It was about 10% low on average, and the root-mean-square error of the logarithm was 26% (32% among films), against 53% for one constant. By a split made afterwards, the 71 that are based on transition metals give 21% against 28%, with 83% of clearly different pairs in the right order, where our bar is 85%. All ten that measure over 300 µΩ cm came out at 0.4 to 0.7 of that. Only one of the 93 held nitrogen, and none was a boride or phosphide of an early transition metal.", "cautions": ["Some of these results are doubtful; see the notes after them."], "at_300_k_microohm_cm": 83.0, "at_other_broadenings_microohm_cm": {"0.05 eV": 74.9, "0.2 eV": 101.0, "0.4 eV": 137.0}, "notes_on_the_results": {"cautions": ["Halving or doubling the broadening changes it by over a fifth, so it isn't converged.", "Among the 16 checked alloys that were calculated at under 100 µΩ cm, one constant did nearly as well as this method (27% against 24%), and so good a conductor can need a larger cell."]}}, "density_of_states": {"method": "Our sums over the same levels, in r²SCAN without spin, by our plane-wave PAW DFT code, each broadened by exp(−x²/s²) with s = 0.15 eV, and counting both spins.", "known_error": "It wasn't checked against measurements. A measured Sommerfeld coefficient is larger than the bare one, by the electrons' coupling to vibrations and spins.", "at_the_fermi_level_per_ev_and_atom": 0.49}, "run_times": ["r²SCAN ground state and Kubo–Greenwood sums in our DFT code (98 atoms): 212 s on 16 vCPUs (AMD EPYC)."]}